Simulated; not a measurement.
{"formula": "MnFe", "space_group": "Cm", "property": "magnetic ground state among collinear orders", "method": {"name": "r²SCAN", "program": "dft", "known_error": "On metals of V to Ni other than oxides and halides in our tests, it told rightly whether a magnet has a net moment or is an antiferromagnet in 82 of 96, made strong magnets' net moments 14% too large on average, and gave moments to 13 of 22 that have no magnetic order. Its competing phases and elements may have used any of our builds. Put on one zero, their energies agreed within 0.13 meV per atom in nine of ten, but about one magnetic run in fifty ended in another state."}, "notes": ["The moments are spins alone, and a site's is that within a sphere whose radius is about 0.4 of its atom's shortest bond.", "A label such as Mn1 counts that element's sites, in the structure's order.", "r²SCAN puts the magnetic metals Cr, Fe and Co too low in energy beside many of their compounds, so one that has been made can seem unstable, most of all where that element is among its competing phases.", "Plain r²SCAN's moments in the antiferromagnetic metals that we tested were about right where the measured ones are large, but 1 to 2 μB too high where those are about 2 μB or less. Plain r²SCAN also gives moments, small or large, to many metals that have no magnetic order.", "r²SCAN's large moments on Mn made several metals' volumes over 5% too large in our tests."], "caution": "Some of these results are doubtful; see the notes after them.", "values": {"magnetic_order": "antiferromagnetic", "kind_of_order_is_decided_in_this_method": true, "net_moment_μB_per_formula_unit": 0.0, "site_moments_μB": {"Mn1": [3.36, -3.36], "Mn2": [3.26, -3.26], "Mn3": [3.37, -3.37], "Fe1": [2.75, -2.75], "Fe2": [2.75, -2.75], "Fe3": [2.74, -2.74]}, "list_of_orders": [{"order": "the ground state's order (spins opposed in none of the Fe1–Fe3 pairs at 2.44 Å, none of the Fe1–Fe2 pairs at 2.45 Å, all of the Mn2–Mn3 pairs at 2.53 Å, none of the Fe3–Mn2 pairs at 2.54 Å and all of the Mn1–Mn3 pairs at 2.56 Å)", "energy_meV_per_magnetic_atom": -167}, {"order": "spins opposed in none of the Fe1–Fe3 pairs at 2.44 Å, none of the Fe1–Fe2 pairs at 2.45 Å, all of the Mn2–Mn3 pairs at 2.53 Å, all of the Fe3–Mn2 pairs at 2.54 Å and all of the Mn1–Mn3 pairs at 2.56 Å", "energy_meV_per_magnetic_atom": -99}, {"order": "spins opposed in none of the Fe1–Fe3 pairs at 2.44 Å, none of the Fe1–Fe2 pairs at 2.45 Å, all of the Mn2–Mn3 pairs at 2.53 Å, all of the Fe3–Mn2 pairs at 2.54 Å and none of the Mn1–Mn3 pairs at 2.56 Å", "energy_meV_per_magnetic_atom": -83}, {"order": "spins opposed in all of the Fe1–Fe3 pairs at 2.44 Å, none of the Fe1–Fe2 pairs at 2.45 Å, all of the Mn2–Mn3 pairs at 2.53 Å, all of the Fe3–Mn2 pairs at 2.54 Å and none of the Mn1–Mn3 pairs at 2.56 Å", "energy_meV_per_magnetic_atom": -17.3}, {"order": "parallel spins", "energy_meV_per_magnetic_atom": 0}, {"order": "Fe opposed to Mn (spins opposed in none of the Fe1–Fe3 pairs at 2.44 Å, none of the Fe1–Fe2 pairs at 2.45 Å, none of the Mn2–Mn3 pairs at 2.53 Å, all of the Fe3–Mn2 pairs at 2.54 Å and none of the Mn1–Mn3 pairs at 2.56 Å)", "energy_meV_per_magnetic_atom": 26}]}, "structure": {"cell": {"a": 9.121, "b": 2.976, "c": 5.923, "beta": 108.93}, "sites": [["Mn", "2a", 0, 0, 0], ["Mn", "2a", -0.0078, 0, 0.503], ["Mn", "2a", 0.3318, 0, 0.1681], ["Fe", "2a", 0.32, 0, 0.6641], ["Fe", "2a", 0.6657, 0, 0.3469], ["Fe", "2a", 0.6673, 0, 0.8258]], "relaxed_in": "r²SCAN", "starting_structure": "a calculated one from the Alexandria database"}, "ground_state": {"method": "r²SCAN", "program": "dft", "energy_above_hull_meV_per_atom": 64}, "notes_on_the_results": {"notes": ["By their coarse meshes of k-points, the list's energies can be several meV off.", "The crystal's relaxation moved far from the starting structure.", "Spins are parallel out to 2.45 Å, and opposed in all of the Mn2–Mn3 pairs at 2.53 Å and in none of the Fe3–Mn2 pairs at 2.54 Å. The spins form (100) layers 1.5 Å apart, three up and three down.", "This is the lowest state found from 63 collinear starts. The list's distances and energies, per Mn or Fe atom, are from rougher runs with fewer k-points, on one structure close to the final one. With the two compared states relaxed and with the full k-points, this state lies 118 meV per Mn or Fe atom below the state that parallel spins led to. Some spins of a parallel start turned over by themselves, so there is no relaxed parallel state to compare with. The list leaves out further states, from −82 up."]}}